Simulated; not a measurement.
{"kind": "the pinning of a ferroelectric domain wall by a point defect", "material": "GaN", "phase": "wurtzite (P6₃mc), whose non-polar parent has flat hexagonal layers. That phase is assumed, and needn't be the stable one, nor switch in practice", "condition": "on its own relaxed lattice", "wall": "180° wall on (11-20), the armchair inversion boundary", "defect": "Si in place of Ga, with a charge of +1", "site": "at (0.333, 0.667, 0) of the non-polar parent's cell", "method": "Plane-wave PAW DFT at 0 K, with no applied field and no zero-point energy, in our DFT code, whose builds are named with the runs below. The main method is r²SCAN+rVV10, on whose forces the structures were relaxed. The periodic cell has 240 sites and two walls, and is 24 Å long. Its vectors are held at the clean cell's, midway through a step. The defect repeats every 10.3 Å along the wall, one to 114 Å², and every energy is for that area. A uniform background balances its charge, with no correction. Its images make a charged sheet, whose field can attract a wall that is more polarisable than a domain. One wall was put at 6 places, 1.6 Å apart. At each, the defect began on its own site, wherever the switching had carried that, and its diffusion wasn't searched. Deep in a domain the defect lies 7.1 Å or more from either wall. Each time DFT relaxed it, the learned potential PET-MAD then relaxed 11 shaken copies, and DFT tried the lowest other forms that it found, and those from the wall's other places, if any. A wall's stated distance leaves out any slide or lean of under a fifth of a step. At its lowest place, the host's moves and any empty site count from a clean cell whose wall lies only about there, which can shift them by 0.1 Å or more. A climbing elastic band joins each place to the next. It began on the clean wall's path, and on another too where PET-MAD found a lower one from other orders of the moving rows. The wall was held flat, so that all the rows of atoms in one plane reverse together, and PET-MAD proposed the band's steps. A wall that moves row by row meets lower barriers. The values in r²SCAN, PBEsol, LDA and HSE06 are single points on the main method's structures, stretched to each one's own lattice, which tend to agree better than separate relaxations would. Our DFT code's energies are on a shifted 2×2×1 k-mesh, at a cutoff of 540 eV (510 in HSE06). Its search for lower electronic states was on for each of those points, which were closed shells, without spin.", "numerical_checks": "For 55 cases in AlN, GaN and ZnO, a cell of 1.5 or 2 times the area, with longer columns, changed 54 bindings by 0.012 eV on average (7% of their mean size, and 0.15 eV at most, though some under 0.04 eV rose by half or more), and one by 0.22 eV, or 46% (GaN's N vacancy with a charge of +3, which took another form in the wider cell). But the barrier through the defect, less the clean wall's, fell in 46 of the 47 that have one, on average by about 100% of its mean size, and in nine enough to change its sign. For three defects in PbTiO₃, at 2.25 times the area, those two changes were 27% and 87%. For six at HfO₂'s Pbca wall, at twice the area, they were 7% and 104%, and for a charged vacancy the second changed sign. At another of HfO₂'s (010) walls three bindings fell by 8 to 38%, most for a charged vacancy that had held the wall partway through a step. So barriers, and such bindings, hold only for the cell that is named. Other walls of fluorites, and the niobates, hadn't been compared so. In 16 cases VASP's bindings on the same structures differed by 4% on average. Three times as many shaken copies changed none of 15 defects in AlN, HfO₂ and PbTiO₃ by over 1 meV, but shakes can miss a lower form altogether. Only fluorites can have had such starts, and the method says if they did. ", "series": ["The 180° wall on (11-20), the armchair inversion boundary, in GaN, on its own relaxed lattice, with a defect at (0.333, 0.667, 0) of the non-polar parent's cell, in a supercell of 240 sites, changing the defect"], "lab_check": "No measured barrier or binding energy was found, nor any directly measured wall energy, so those are unchecked. The main method met five of six marks on walls' structure and gap, which were set beforehand. At GaN's (10-10) wall one domain's Ga layers lie 7.5 pm along c from the other's N layers, against a measured 8 ± 1 (7% less), and the wall expands by 4.7 pm, against 0 ± 4, which is the miss (1.7% of the planes' spacing; Labat et al., doi:10.1021/acsnano.5b03857). That plane is lower than (11-20), as is seen. The gap there is unchanged within 0.4%, where luminescence suggests a fall of 0.55% (arXiv:1607.04036). That met its mark only barely, so small changes of a gap shouldn't be trusted. In GaN with 31% Sc, the steps between facing columns are 2% larger for the metals, and 15% smaller for N, than those imaged in a film that its authors modelled at that share (arXiv:2312.08645).", "frame": "The wall lies in the xy plane, with the domain A above it and B below, and a step moves it upwards, so that B grows. From the non-polar parent, A's cations are shifted against its anions towards +x, and B's towards −x, and at a 90° wall both towards +z as well. A row is a line of atoms along x.", "meanings": "The binding energy is how far the lowest of the wall's places lies below the defect deep in the domain that it prefers. It's about zero or negative for a defect that repels the wall. The highest climb is the largest rise from any place to a later one as the wall passes, where steps beyond those calculated are taken to have the clean barrier.", "binding_energy_eV": {"r²SCAN+rVV10": 0.131, "r²SCAN": 0.135, "PBEsol": 0.123, "LDA": 0.124, "HSE06": 0.136}, "energy_deep_in_B_less_that_deep_in_A_eV": {"r²SCAN+rVV10": 0.0, "r²SCAN": 0.0, "PBEsol": 0.0, "LDA": 0.0, "HSE06": 0.0}, "clean_wall's_barrier_eV": {"r²SCAN+rVV10": 2.263, "r²SCAN": 2.256, "PBEsol": 2.176, "LDA": 2.277, "HSE06": 2.262}, "barrier_of_the_step_through_the_defect_upwards_and_downwards_eV": {"r²SCAN+rVV10": [2.807, 2.807], "r²SCAN": [2.807, 2.807], "PBEsol": [2.617, 2.617], "LDA": [2.715, 2.715], "HSE06": [2.82, 2.82]}, "highest_climb_to_pass_the_defect_upwards_and_downwards_eV": {"r²SCAN+rVV10": [2.807, 2.807], "r²SCAN": [2.807, 2.807], "PBEsol": [2.617, 2.617], "LDA": [2.715, 2.715], "HSE06": [2.82, 2.82]}, "agreement": "The methods agree on the sign of the defect's binding energy to the wall, and span 10% of the largest value. The methods agree on the sign of the barrier of the step through the defect, as the mean of its two directions, less the clean wall's, and span 22% of the largest value. The methods agree on the sign of the highest climb to pass the defect, in the harder direction, less the clean wall's barrier, and span 22% of the largest value.", "as_the_wall_passes": {"states": ["defect deep in A", "wall 4.0 Å below the defect", "top of band 1", "wall 2.4 Å below the defect", "top of band 2", "wall 0.8 Å below the defect", "top of band 3", "wall 0.8 Å above the defect", "top of band 4", "wall 2.4 Å above the defect", "top of band 5", "wall 4.0 Å above the defect", "defect deep in B"], "energies_eV": {"r²SCAN+rVV10": [0.0, 0.012, 2.189, -0.095, 2.034, -0.131, 2.676, -0.131, 2.035, -0.095, 2.189, 0.012, 0.0], "r²SCAN": [0.0, 0.012, 2.185, -0.093, 2.032, -0.135, 2.672, -0.135, 2.032, -0.093, 2.185, 0.012, 0.0], "PBEsol": [0.0, 0.01, 2.105, -0.09, 1.957, -0.123, 2.495, -0.122, 1.958, -0.09, 2.105, 0.01, 0.0], "LDA": [0.0, 0.01, 2.203, -0.093, 2.052, -0.124, 2.591, -0.124, 2.053, -0.093, 2.204, 0.01, 0.0], "HSE06": [0.0, 0.013, 2.195, -0.089, 2.045, -0.136, 2.683, -0.136, 2.044, -0.089, 2.194, 0.013, 0.0]}}, "in_r²SCAN+rVV10": {"clean_wall_energy_mJ_per_m2": 398, "single_domain": {"lattice_Å": {"a": 3.177, "c": 5.174}, "change_of_polarisation_as_the_wall_passes_by_Berry_phases_µC_per_cm2": 268.4}, "deep_in_A": {"Si in place of Ga": {"distances_to_the_nearest_counter_ions_Å": [1.78, 1.78, 1.78, 1.79, 3.24], "Bader_charge": 3.14}, "furthest_move_of_a_host_atom": "N, by 0.17 Å"}, "deep_in_B": {"Si in place of Ga": {"distances_to_the_nearest_counter_ions_Å": [1.78, 1.78, 1.78, 1.79, 3.24], "Bader_charge": 3.14}, "furthest_move_of_a_host_atom": "N, by 0.17 Å"}, "at_the_lowest_of_the_wall's_places": {"Si in place of Ga": {"distances_to_the_nearest_counter_ions_Å": [1.75, 1.77, 1.78, 1.78, 3.26], "Bader_charge": 3.15}, "furthest_move_of_a_host_atom": "N, by 0.18 Å"}}, "from_the_last_filled_level_to_the_first_empty_one_on_the_k-mesh_deep_in_A_deep_in_B_and_at_the_lowest_place_eV": {"about": "The charged sheet bends the bands across this cell, which can narrow these by 1 eV or more, and in a squat cell its images can widen them. So they're neither the crystal's gap nor a lone defect's level.", "r²SCAN+rVV10": [3.08, 3.08, 3.08], "HSE06": [3.9, 3.9, 3.91], "with_the_walls_and_no_defect": {"r²SCAN+rVV10": 3.21, "HSE06": 4.04}}, "structure_in_r²SCAN+rVV10": {"about": "The atoms within 3.9 Å of the defect at the lowest of the wall's places, in Å from it.", "atoms": ["Si 0.000 0.000 0.000", "N -0.604 1.645 -0.008", "N -0.612 -0.867 1.420", "N -0.161 -0.868 -1.544", "N 1.784 0.010 0.044", "Ga 1.859 -0.956 -1.685", "Ga 2.525 1.809 0.016", "Ga -0.021 2.710 1.568", "Ga -0.015 -0.004 3.145", "Ga 2.554 -0.944 1.588", "Ga -2.606 -0.934 1.534", "Ga -0.014 -2.767 1.543", "Ga -2.638 1.761 0.002", "N -3.263 -0.023 -0.011", "Ga -0.737 -2.736 -1.669", "Ga -0.713 2.732 -1.697", "Ga -0.763 -0.003 -3.229", "N 1.912 2.736 1.575", "N -0.668 1.811 3.148", "N 1.923 -0.018 3.158", "N 1.918 -2.762 1.570", "N -0.101 1.804 -3.253", "N -0.662 -3.701 0.005", "Ga -3.336 -0.971 -1.704"]}, "run_times": ["r²SCAN+rVV10 relaxation of the unit cell in our DFT code, with starts or steps proposed by the learned potential PET-MAD, and its Berry phases (4 atoms): 25 s on 8 vCPUs (AMD EPYC).", "r²SCAN+rVV10 relaxations and elastic bands of a clean wall in our DFT code, with starts or steps proposed by the learned potential PET-MAD (60 atoms): 821 s on 8 vCPUs (AMD EPYC).", "r²SCAN+rVV10 single points in our DFT code, with a search for lower electronic states (60 atoms): 89 s on 8 vCPUs (AMD EPYC).", "r²SCAN+rVV10 relaxations and elastic bands of the clean wall in the defect's cell, in our DFT code, with starts or steps proposed by the learned potential PET-MAD (240 atoms): 3,307 s on 32 vCPUs (AMD EPYC).", "r²SCAN+rVV10 relaxations of the defect with the wall at one place, in our DFT code, with starts or steps proposed by the learned potential PET-MAD, 8 runs (240 atoms): 248 to 1,063 s each on 16 vCPUs (AMD EPYC, Intel Xeon).", "r²SCAN+rVV10 relaxations in our DFT code, where the defect's forms at the wall's places differed, from each other's: 7 s on 16 vCPUs (AMD EPYC).", "r²SCAN+rVV10 elastic bands of one step of the wall, in our DFT code, with starts or steps proposed by the learned potential PET-MAD, 5 runs (240 atoms): 1,903 to 10,027 s each on 16 vCPUs (AMD EPYC, Intel Xeon).", "r²SCAN+rVV10 single points in our DFT code, with a search for lower electronic states, 2 runs (240 atoms): 791 to 1,720 s each on 16 vCPUs (AMD EPYC 9755, Intel Xeon).", "r²SCAN relaxation of the unit cell in our DFT code, with starts or steps proposed by the learned potential PET-MAD, and its Berry phases (4 atoms): 25 s on 8 vCPUs (AMD EPYC).", "r²SCAN single points in our DFT code, with a search for lower electronic states, 2 runs (240 atoms): 1,251 to 1,809 s each on 16 vCPUs (AMD EPYC 9755, Intel Xeon).", "PBEsol relaxation of the unit cell in our DFT code, with starts or steps proposed by the learned potential PET-MAD, and its Berry phases (4 atoms): 22 s on 8 vCPUs (AMD EPYC).", "PBEsol single points in our DFT code, with a search for lower electronic states, 2 runs (240 atoms): 424 to 1,191 s each on 16 vCPUs (AMD EPYC, AMD EPYC 9755).", "LDA relaxation of the unit cell in our DFT code, with starts or steps proposed by the learned potential PET-MAD, and its Berry phases (4 atoms): 28 s on 8 vCPUs (AMD EPYC).", "LDA single points in our DFT code, with a search for lower electronic states, 2 runs (240 atoms): 297 to 1,304 s each on 16 vCPUs (AMD EPYC, AMD EPYC 9755).", "HSE06 relaxation of the unit cell in our DFT code, with starts or steps proposed by the learned potential PET-MAD (4 atoms): 28 s on 8 vCPUs (AMD EPYC).", "HSE06 single points in our DFT code, with a search for lower electronic states, 2 runs (240 atoms): 207 to 380 s each on one H100."]}